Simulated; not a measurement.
{"formula": "Cd4Te3S", "space_group": "Pmm2", "property": "point defect", "of": {"defect": "interstitial Te"}, "method": {"name": "HSE06 supercell at one k-point, with the atoms held where r²SCAN+rVV10 left them after a search in PBEsol, and corrected for its size", "program": "VASP 6.6.1, with our DFT code for the band gap and the permittivities, and pydefect 0.10.1 for the correction", "known_error": "This sort of defect wasn't checked systematically, but donors' levels deeper than 0.1 eV were 0.3 eV from measured ones on average, and anion vacancies' 0.5 eV."}, "notes": ["Charges from +4 to −2 were calculated, in a supercell of 48 atoms whose images lie 11.0 Å apart. There, at one mean-value k-point, away from Γ, VASP relaxed 32 defect structures with PBEsol, and then, with r²SCAN+rVV10, the best at each charge that the defect held. A relaxation stops, often at its first step in the second functional, once it is predicted to gain under 4 meV more in the first or 8 meV in the second, and that gain is counted. One that runs out of steps may have up to 50 meV left. The size correction (after Kumagai and Oba) uses a static permittivity of 10.3 to 10.6 by axis.", "Each charge's spin was chosen at a k-point that splits degenerate levels, and in PBEsol unless another came close there, so a higher one may be the true one. Only its likeliest places were calculated, so a lower one may have been missed. Only the nearest neighbours are listed, so longer bonds may be left out.", "The remaining notes are on the crystal's structure and ground state.", "Without spin–orbit coupling, a narrow gap in r²SCAN+rVV10 of a compound of Sb, Te, Hg or Tl can be too wide as well as too narrow.", "With spin–orbit coupling a gap in r²SCAN+rVV10 is usually too narrow, so it needn't be nearer the real one than the gap without."], "caution": "The crystal's structure or ground state is in some doubt; see the notes after the results.", "values": {"host_band_gap_eV": 1.35, "stable_charges": [1, 0], "transition_levels": [{"charges": "+1/0", "above_valence_band_eV": 0.22, "below_conduction_band_eV": 1.13}]}, "structure": {"cell": {"a": 4.493, "b": 9.017, "c": 6.305}, "sites": [["Cd", "1a", 0, 0, 0], ["Cd", "1b", 0, 0.5, 0.0561], ["Cd", "2h", 0.5, 0.2697, 0.4989], ["Te", "1c", 0.5, 0, 0.2673], ["Te", "2g", 0, 0.2628, 0.7653], ["S", "1d", 0.5, 0.5, 0.2623]], "relaxed_in": "r²SCAN+rVV10", "starting_structure": "a calculated one, made by putting other elements into a structure from the Materials Project or the Crystallography Open Database and relaxing it with the learned potential PET-OMat"}, "ground_state": {"method": "r²SCAN+rVV10", "program": "our DFT code", "energy_above_hull_meV_per_atom": 21, "magnetic_order": "none"}, "notes_on_the_results": {"notes": ["VASP then ran HSE06 on three of the defect's structures and on the perfect cell, with the atoms held. Those are the states that were stable in r²SCAN or might become so, and the hybrid hasn't tested any other charge. The valence-band top is the perfect cell's highest level, moved by r²SCAN's step from its k-point to the true top, and the gap of 1.3 eV is HSE06's by our DFT code. These values leave out spin–orbit coupling, which narrows the ground state's gap by 0.18 eV.", "As the Fermi level rises through the gap, the defect's charge goes from +1 to 0. (+1/0) lies 0.22 eV above the valence-band top and 1.13 eV below the conduction-band bottom. No negative state was found to be stable in the gap.", "Counting from the valence-band top, the study from r²SCAN+rVV10's energies, in the same gap, has (+1/0) at 0.25 eV.", "At a charge of 0, it has 1 S at 2.44 Å and 2 Cd at 2.79 Å, and one S atom has moved 1.4 Å away from it. At a charge of +1, with one unpaired electron and 66% of the atoms' spin on one Te and one S, it has 1 S at 2.38 Å and 2 Cd at 2.88 Å, and one S atom has moved 1.5 Å away from it.", "The remaining notes are on the crystal's structure and ground state.", "Another structure of this formula, one from Alexandria in space group Pmn2_1, lies 7 meV per atom below the crystal."]}, "run_times": {"this_property": ["Our DFT code, r²SCAN single point, 2 runs (8 atoms): 12 s (140 k-points) and 21 s (36 k-points) on 4 vCPUs (AMD EPYC).", "Our DFT code, r²SCAN single point with band energies, 4 runs (8 atoms): from 11 s (96 k-points, bands at 4 k-points) to 65 s (96 k-points, bands at 108 k-points) on 4 vCPUs, summing to 2.3 min.", "Our DFT code, HSE06 single point (8 atoms, 72 k-points): 81 s on 16 vCPUs (AMD EPYC).", "Our DFT code, r²SCAN DFPT Γ-point phonons, permittivity and Born charges with their ground state (8 atoms, 96 k-points, 350-point k-mesh for the density and further k-points of its own for the field's response): 9.9 min on 4 vCPUs (Intel Xeon Platinum 8488C).", "pydefect, finite-size charge corrections, 32 runs: 2 to 4 s each on 4 vCPUs (AMD EPYC), summing to 75 s.", "Its runs, timed or not, include those on the perfect crystal, and the semilocal search for the defect's structures."]}}